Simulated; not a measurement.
{"formula": "GaV4Te4Se4", "space_group": "F-43m", "property": "magnetocrystalline anisotropy and orbital moments", "method": {"name": "r²SCAN with spin–orbit coupling, by second variation with a local stand-in for r²SCAN's exchange–correlation kernel in the spins' response", "program": "dft", "known_error": "Our tests hardly cover such a crystal, and so don't give its error."}, "notes": ["The crystal and its order are cubic, so to second order in the coupling no direction is favoured. The fourth-order constant that is left isn't calculated.", "Orbital moments are means over a site's atoms, within atomic spheres, in second variation, and positive where parallel to the atom's spin.", "The finest k-mesh has 64 points, with 171 empty bands and a smearing of 0.05 eV.", "The remaining notes are on the crystal's structure and ground state.", "r²SCAN can choose the wrong magnetic order, or give one to a crystal that really has none."], "caution": "Some of these results are doubtful; see the notes after them.", "structure": {"cell": {"a": 10.748}, "sites": [["Ga", "4a", 0, 0, 0], ["V", "16e", 0.4014, 0.4014, 0.4014], ["Te", "16e", 0.1373, 0.1373, 0.1373], ["Se", "16e", 0.6257, 0.6257, 0.6257]], "relaxed_in": "r²SCAN", "starting_structure": "a calculated one, made by putting other elements into a structure from the Materials Project or the Crystallography Open Database and relaxing it with the learned potential PET-OMat"}, "values": {"anisotropy_constant_MJ_per_m3": null, "spin_magnetisation_T": 0.19, "orbital_moments_μB": {"spins along a": {"Te": 0.004, "Se": 0.005}}}, "ground_state": {"method": "r²SCAN", "program": "dft", "energy_above_hull_meV_per_atom": 36, "magnetic_order": "ferromagnetic"}, "notes_on_the_results": {"notes": ["These values may be far off, even in sign, since it is an insulator whose V has 0 of one spin's d orbitals, and none of the other's, over 80% full.", "Spin–orbit coupling is added to the collinear state by second variation. In r²SCAN the spin moments within atomic spheres are V 1.32, Te −0.08, Se −0.13 μB. Without spin–orbit coupling, and on a rough k-mesh, the gap is about 0.3 eV.", "The remaining notes are on the crystal's structure and ground state.", "Without a U, the gap in r²SCAN of a compound with moments on an open d shell can be several times too narrow."]}, "run_times": {"this_property": ["r²SCAN single point with force-theorem magnetic anisotropy (13 atoms, 4×4×4 k-mesh, spin-polarised): 1.8 min on 4 vCPUs (AMD EPYC)."]}}